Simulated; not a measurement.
{"formula": "CePdGa6", "space_group": "P4/mmm", "property": "magnetic ground state among collinear orders", "method": {"name": "r²SCAN", "program": "dft", "known_error": "On compounds of Ce, Yb and the actinides in our tests, it told rightly whether a magnet has a net moment or is an antiferromagnet in 29 of 41, and gave moments to 30 of 43 that have no magnetic order."}, "notes": ["The moments are spins alone, and a site's is that within a sphere whose radius is about 0.4 of its atom's shortest bond.", "The polarisation is averaged over about 0.1 eV.", "r²SCAN leaves the 4f electron of trivalent Ce at the Fermi level, which can make an insulator a metal. A partly filled 4f shell has several states in r²SCAN, and a calculation can end in one that is up to 0.1 eV per atom above the lowest.", "r²SCAN can give a metal moments that are too large, or that the real one lacks, and can choose the wrong order.", "The moment on Ce is the spin alone, without the orbital moment, which opposes the spin and is usually larger."], "caution": "Some of these results are doubtful; see the notes after them.", "values": {"magnetic_order": "ferromagnetic", "kind_of_order_is_decided_in_this_method": false, "net_moment_μB_per_formula_unit": 1.07, "magnetisation_T": 0.083, "site_moments_μB": {"Ce": 1.01}, "spin_polarisation_at_fermi_level_percent": 4, "list_of_orders_from_another_structure_or_filling": [{"order": "spins opposed in half of the Ce–Ce pairs at 4.37 Å and all at 7.82 Å", "energy_meV_per_magnetic_atom": -129}, {"order": "spins opposed in half of the Ce–Ce pairs at 4.37 Å and none at 7.82 Å", "energy_meV_per_magnetic_atom": -125}, {"order": "spins opposed in all of the Ce–Ce pairs at 4.37 Å and none at 7.82 Å", "energy_meV_per_magnetic_atom": -60}, {"order": "spins opposed in all of the Ce–Ce pairs at 4.37 Å and all at 7.82 Å", "energy_meV_per_magnetic_atom": -23}, {"order": "parallel spins", "energy_meV_per_magnetic_atom": 0}]}, "measured": ["The measured magnetic order is antiferromagnetic, with ferromagnetic layers that are coupled antiferromagnetically, down to 1.8 K, by magnetic susceptibility and specific heat, on a single crystal (Ye et al., arXiv:2301.01444, 2023).", "A real order can be non-collinear, or repeat over a longer distance than any of the few arrangements that are calculated.", "Measured: saturation moment per atom 0.1375 μB (layered tetragonal, single crystal, in a saturating field, 2 K, SQUID magnetization)."], "structure": {"cell": {"a": 4.363, "c": 7.866}, "sites": [["Ce", "1a", 0, 0, 0], ["Pd", "1b", 0, 0, 0.5], ["Ga", "2h", 0.5, 0.5, 0.1522], ["Ga", "4i", 0, 0.5, 0.3282]], "relaxed_in": "r²SCAN", "starting_structure": "a calculated one from the Materials Project"}, "ground_state": {"method": "r²SCAN", "program": "dft", "energy_above_hull_meV_per_atom": 0}, "notes_on_the_results": {"notes": ["By their coarse meshes of k-points, the list's energies can be several meV off.", "The magnetic order is undecided, since the lowest states are too close to rank with confidence. One of them has opposed spins and no net moment, and the values are for another.", "This is the lowest state found from seven collinear starts. The list's distances and energies, per Ce, are from rougher runs with fewer k-points, on the structure to which parallel spins first relaxed. With the two compared states relaxed and with the full k-points, the best other state lies 2.8 meV per Ce higher. The list leaves out further states, from −2.3 up.", "Parallel spins gain 133 meV per Ce by a distortion that changes the crystal's symmetry, to which an opposed order led, and the comparison allows for that. Much of that gain may come from another filling of the f orbitals, and not from the atoms' moves.", "A distortion to a lower symmetry strains the crystal by up to 0.5%, which is averaged out in the structure that is given.", "The list is from before parallel spins gained 133 meV per Ce, so its differences hold much of that gain, and aren't couplings of the spins."]}}